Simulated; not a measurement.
{"formula": "RbCr3O5", "space_group": "C2/m", "property": "band gap", "method": {"name": "HSE06, without phonons or spin–orbit coupling", "program": "dft", "known_error": "In our tests on 44 magnetic insulators of 3d metals, HSE06 missed the measured gap, mostly an edge of absorption, by 0.7 eV on average, and was usually too wide."}, "notes": ["The least direct gap is taken within one spin.", "HSE06's band edges were sought on its k-mesh, at points where the ground state's bands lie at or near their edges, and where its own levels pointed to a narrower gap. So a place that symmetry doesn't fix is usually taken from those bands, and is only rough.", "Excitations within a partly filled d shell can absorb light far below this gap.", "Coordinates of k are in the reciprocal axes of the conventional cell.", "The remaining notes are on the crystal's structure and ground state.", "r²SCAN+U can choose the wrong magnetic order, or give one to a crystal that really has none."], "caution": "The crystal's structure or ground state is in some doubt; see the notes after the results.", "structure": {"cell": {"a": 16.671, "b": 2.997, "c": 10.117, "beta": 123.45}, "sites": [["Rb", "4i", 0.2457, 0, 0.3273], ["Cr", "2a", 0, 0, 0], ["Cr", "2c", 0, 0, 0.5], ["Cr", "4i", 0.3376, 0, 0.1092], ["Cr", "4i", 0.4778, 0, 0.7259], ["O", "4i", 0.0708, 0, 0.8856], ["O", "4i", 0.0888, 0, 0.4185], ["O", "4i", 0.2352, 0, 0.8847], ["O", "4i", 0.4237, 0, 0.8523], ["O", "4i", 0.433, 0, 0.3479]], "relaxed_in": "r²SCAN+U (U = 1 eV on Cr)", "starting_structure": "a guess, made by putting other elements into another crystal's structure, and relaxing or resizing it with learned potentials"}, "values": {"band_gap_eV": 3.99, "gap_type": "between opposite spins", "valence_top_at": "Γ", "conduction_bottom_at": "near k = (1, 0.43, 0)", "least_direct_gap_eV": 4.18, "least_direct_gap_at": "near k = (1, 0.47, 0)", "sizes_of_the_largest_moments_within_atomic_spheres_μB": {"Cr": 2.48}}, "ground_state": {"method": "r²SCAN+U", "program": "dft", "energy_above_hull_meV_per_atom": 0, "band_gap_eV": 2.52, "magnetic_order": "ferrimagnetic"}, "notes_on_the_results": {"notes": ["The valence top is in the minority spin, and the conduction bottom in the other.", "The remaining notes are on the crystal's structure and ground state.", "The lowest calculated mixture of competing phases rests on the fitted energy of Cr, with which that metal's compounds are usually off by 0.1 eV for each of its atoms, and seldom by over 0.3. Alloys and other metal-rich compounds of Cr are left out in r²SCAN+U, and one of them might lower the mixture."]}, "run_times": {"this_property": ["HSE06 single point with band energies (18 atoms, 48 k-points, bands at 6 k-points, spin-polarised): 1.8 min on 16 vCPUs (Intel Xeon)."]}}